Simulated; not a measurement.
{"formula": "Ti2W2Mn", "space_group": "I4/mmm", "property": "optical response and colour of a metal", "method": {"name": "r²SCAN", "program": "dft", "known_error": "In our tests on 21 metals, its reflectance near 633 nm missed the measured one by 4 percentage points in the median, but by 19 to 28 in copper, TiN and AuAl₂, and in an earlier test by 38 in VN."}, "notes": ["The spectrum is that of independent particles, without local fields or spin–orbit coupling. The free electrons' damping isn't calculated, but taken as 0.1 eV. The transitions between bands are smeared by 0.1 eV, and their lifetimes, which would smooth peaks and dips, are left out.", "A reflectance is a flat surface's at normal incidence, and the colour is that of its mirror reflection in daylight. They and ε are means over polarisations. The film is free-standing and has that mean ε, and the sunlight is AM1.5G. The sphere is far smaller than the wavelength, and a value for a range is a mean over photon energy.", "These are the figures of the magnetic order that is given, and can change much with that order. The plasma energy and colour can be far off if the moments are false.", "The lowest plasmon is taken as the first energy at which ε₁ rises through zero with an ε₂ under 2, or under 5 if that zero is sharp. The strongest peak of energy loss can lie far higher. Over 8 eV ε₁ often grazes zero, so the plasmon can be many eV wide, and another zero could have counted. Its energy hasn't been tested against measurement.", "The remaining notes are on the crystal's structure and ground state.", "r²SCAN can give a metal moments that are too large, or that the real one lacks, and can choose the wrong order."], "values": {"unscreened_plasma_energy_of_free_electrons_eV": 4.91, "least_unscreened_plasma_energy_over_polarisations_eV": 3.53, "polarisation_of_plasmon_and_onset": "across c", "lowest_plasmon_eV": 15.17, "interband_onset_eV": null, "reflectance_percent": {"450 nm": 52, "550 nm": 54, "633 nm": 54, "650 nm": 53}, "permittivity_at_633_nm": {"ε1": 4.3, "ε2": 24}, "interband_ε2": {"0.5 eV": 66, "0.75 eV": 42, "1 eV": 35, "1.25 eV": 28, "1.5 eV": 26, "2 eV": 24, "3 eV": 19, "5 eV": 16}, "colour_CIELAB": {"L*": 78, "a*": 0, "b*": 2, "C*": 2}, "sunlight_absorbed_by_an_opaque_piece_percent": 40, "daylight_through_a_10_nm_film_percent": 20, "width_of_hyperbolic_range_eV": 0.0, "absorption_of_a_small_sphere_in_water_um2_per_um3": {"400 to 700 nm": 12, "700 to 1350 nm": 5.0}, "mean_interband_ε2_from_800_to_2500_nm": 36}, "structure": {"cell": {"a": 3.15, "c": 15.643}, "sites": [["Ti", "4e", 0, 0, 0.4018], ["W", "4e", 0, 0, 0.2017], ["Mn", "2a", 0, 0, 0]], "relaxed_in": "r²SCAN", "starting_structure": "a calculated one from the Alexandria database"}, "ground_state": {"method": "r²SCAN", "program": "dft", "energy_above_hull_meV_per_atom": 39, "magnetic_order": "ferromagnetic"}, "notes_on_the_results": {"notes": ["The free electrons' plasma energy is 4.91 eV (5.5 across c and 3.5 along c). The plasmon is given for light polarised across c, where the crystal conducts best. That polarisation's ε₁ first rises through zero at 1.62 eV, but with an ε₂ of 23 that is too damped to count as a plasmon. The lowest zero that is sharp, or has little loss, is the plasmon at 15.17 eV.", "For light polarised across c, the ε₂ of the transitions between bands is already over 1 at 0.3 eV, the lowest energy that is looked at, so no onset is given. A clear window, in which it stays under 1 just above the plasmon, is looked for only where the plasmon lies under 5 eV.", "The absorption of a small sphere of it in water has no strong, clear peak between 0.5 and 5 eV, but rises to 33 μm² per μm³ by 5 eV. The sphere's plasmon needs ε₁ near −3.5 and a small ε₂.", "From 4.02 eV to 4.61 eV, ε₁ is negative for one polarisation and positive for another, and that is the widest of several such stretches. But to count as hyperbolic it has to be larger in size than ε₂ in both, and no such range is 0.05 eV wide. Within that stretch it comes nearest at 4.44 eV, where ε is −1.5 + 16i across c and 1.3 + 17i along c."]}, "run_times": {"this_property": ["r²SCAN single point with independent-particle optics (5 atoms, 1,152 k-points, 86 bands, k·p interpolation between the k-points, spin-polarised): 76 s on 4 vCPUs (AMD EPYC)."]}}